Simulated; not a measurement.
{"formula": "SrCu3Ga", "space_group": "Imma", "property": "plasma frequency and Fermi velocity", "method": {"name": "r²SCAN", "program": "The DFT code and BoltzTraP2 26.3.1", "known_error": "In our tests on 28 metals, its plasma frequencies missed the measured ones by 13% in the median and were mostly too high, most of all in the magnets Fe and FeSn, at 1.7 and 2.6 times the measured."}, "notes": ["BoltzTraP2 interpolated the bands from 3828 irreducible k-points. The sums over the Fermi surface are at 300 K, without spin–orbit coupling. The plasma frequency is Drude's, unscreened. All electrons are taken to have one mean free path λ, which isn't calculated. Correlations that make electrons heavier are left out."], "structure": {"cell": {"a": 5.2, "b": 8.992, "c": 8.097}, "sites": [["Sr", "4e", 0, 0.25, 0.4409], ["Cu", "4e", 0, 0.25, 0.8438], ["Cu", "8g", 0.25, 0.5367, 0.25], ["Ga", "4a", 0, 0, 0]], "relaxed_in": "r²SCAN", "starting_structure": "a calculated one from the Alexandria database"}, "values": {"plasma_frequency_eV": 3.46, "rms_fermi_velocity_1e5_m_per_s": 4.47, "resistivity_times_mean_free_path_1e-16_ohm_m2": 20.3, "lowest_plasma_frequency_eV": 3.17, "highest_plasma_frequency_eV": 3.67, "resistivity_times_mean_free_path_along_best_axis_1e-16_ohm_m2": 18.4, "resistivity_times_mean_free_path_along_worst_axis_1e-16_ohm_m2": 24.3}, "ground_state": {"method": "r²SCAN", "program": "dft", "energy_above_hull_meV_per_atom": 68, "magnetic_order": "none"}, "notes_on_the_results": {"notes": ["The plasma frequency is 3.67 eV along a, 3.53 along c and 3.17 along b, with a root mean square of 3.46. On their own k-mesh, these sums have 0.43 states per eV and atom at the Fermi level.", "The resistivity times λ is 18.4 × 10⁻¹⁶ Ω m² along a, 19.2 along c and 24.3 along b, with a harmonic mean of 20.3."]}, "run_times": {"this_property": ["r²SCAN single point with band energies, 13 runs (10 atoms, 256 k-points): from 11 s (bands at 200 k-points) to 50 s (bands at 320 k-points) on 16 vCPUs, summing to 6.5 min.", "BoltzTraP2, band interpolation and Boltzmann transport, 4 runs (10 atoms): from 4 s (5 bands, 89 irreducible k-points) to 10 s (6 bands, 1,352 irreducible k-points) on 4 vCPUs (AMD EPYC), summing to 24 s.", "BoltzTraP2, band interpolation and Boltzmann transport (10 atoms, 6 bands, 3,828 irreducible k-points): 60 s on 32 vCPUs (AMD EPYC).", "Together these used 2.3 vCPU-hours."]}}